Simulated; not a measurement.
{"formula": "NiPd6Pt", "space_group": "P4/mmm", "property": "relaxed structure and formation energy", "method": {"name": "r²SCAN", "program": "dft", "known_error": "On magnetic metals in our tests, it missed measured formation enthalpies by 0.08 eV per atom and volumes by 2% on average. Its competing phases and elements may have used any of our builds. Put on one zero, their energies agreed within 0.13 meV per atom in nine of ten, but about one magnetic run in fifty ended in another state."}, "notes": ["A learned potential took the relaxation's first steps, and DFT finished it. No distortion of lower symmetry was looked for, except any that an order of spins or orbitals brings, so the crystal may be unstable against one.", "The values with spin–orbit coupling rest on a further run, with no atom moved and the spins started along c. All the others leave it out.", "The hull is built from a list of measured and predicted phases of these elements, in the same method. Most of those were relaxed by a learned potential and then loosely by DFT, which in a few left the potential's cell as it was.", "In our tests the cohesive energies of 22 transition metals missed by 0.4 eV per atom on average, and a compound carries its elements' errors in proportion.", "The states at the Fermi level are averaged over about 0.1 eV.", "A label such as Pd1 counts that element's sites, in the structure's order.", "The formation energy is relative to ferromagnetic fcc Ni, fcc Pd (ferromagnetic in r²SCAN, unlike the real metal; the moments lower that metal by about 10 meV per Pd atom) and fcc Pt.", "Our list of phases has no other structure of this formula, so none was compared.", "r²SCAN can give a metal moments that are too large, or that the real one lacks, and can choose the wrong order."], "structure": {"cell": {"a": 3.874, "c": 7.746}, "sites": [["Ni", "1a", 0, 0, 0], ["Pd", "1c", 0.5, 0.5, 0], ["Pd", "1d", 0.5, 0.5, 0.5], ["Pd", "4i", 0, 0.5, 0.2416], ["Pt", "1b", 0, 0, 0.5]], "relaxed_in": "r²SCAN", "before_relaxation": {"source": "a calculated one from the Alexandria database", "space_group": "P4/mmm", "cell": {"a": 3.914, "c": 7.828}, "sites": [["Ni", "1a", 0, 0, 0], ["Pd", "1c", 0.5, 0.5, 0], ["Pd", "1d", 0.5, 0.5, 0.5], ["Pd", "4i", 0, 0.5, 0.2424], ["Pt", "1b", 0, 0, 0.5]]}}, "values": {"formation_energy_eV_per_atom": 0.0, "energy_above_hull_meV_per_atom": 37, "cohesive_energy_eV_per_atom": 4.37, "band_gap_eV": 0.0, "states_at_fermi_level_per_eV_per_atom": 1.21, "unenhanced_sommerfeld_coefficient_mJ_per_K2_per_mol_of_atoms": 2.85, "density_g_per_cm3": 12.74, "volume_Å3_per_atom": 14.53, "magnetic_order": "ferromagnetic", "kind_of_order_is_decided_in_this_method": true, "net_moment_μB_per_formula_unit": 3.49, "formation_energy_with_spin_orbit_eV_per_atom": 0.0, "band_gap_with_spin_orbit_eV": 0.0, "states_at_fermi_level_with_spin_orbit_per_eV_per_atom": 1.3, "dimensions_of_bonding": 3, "is_polar": false, "nearest_neighbours_Å": {"Ni–Pd": 2.69, "Pd–Pd": 2.69, "Pd–Pt": 2.74}, "neighbours": {"Ni": "12 Pd (8 at 2.69 and 4 at 2.74 Å) [cuboctahedron]", "Pd1": "8 Pd at 2.69 Å and 4 Ni at 2.74 Å [cuboctahedron]", "Pd2": "4 Pt at 2.74 Å and 8 Pd at 2.79 Å [cuboctahedron]", "Pd3": "2 Ni at 2.69 Å, 8 Pd (2 at 2.69, 4 at 2.74 and 2 at 2.79 Å) and 2 Pt at 2.79 Å [cuboctahedron]", "Pt": "12 Pd (4 at 2.74 and 8 at 2.79 Å) [cuboctahedron]"}, "shortest_distances_of_other_pairs_Å": {"Ni–Pt": 3.87, "Ni–Ni": 3.87, "Pt–Pt": 3.87}, "lowest_mixture_of_other_formulas": [{"formula": "NiPd2Pt", "space_group": "P4mm", "share_of_atoms": 0.5, "formation_energy_eV_per_atom": -0.073, "structure_is_by_analogy": true}, {"formula": "Pd", "share_of_atoms": 0.5}], "energy_above_that_mixture_meV_per_atom": 37}, "run_times": {"relaxation_and_ground_state": ["The learned potential PET-OMat, first guess at the structure, which DFT may not use (8 atoms): 7 s on 4 vCPUs (AMD EPYC).", "r²SCAN single point, 13 runs: from 11 s (8 atoms, 384 k-points, light settings) to 41 s (16 atoms, 196 k-points, spin-polarised, light settings) on 4 vCPUs (AMD EPYC), summing to 5.0 min.", "r²SCAN single point, 7 runs (spin-polarised): from 26 s (16 atoms, 192 k-points, light settings) to 1.8 min (32 atoms, 96 k-points, light settings) on 16 vCPUs (AMD EPYC), summing to 6.4 min.", "r²SCAN relaxation, 5 runs (spin-polarised): from 9 s (8 atoms, 384 k-points, 5 steps) to 3.4 min (32 atoms, 200 k-points, 4 steps) on 16 vCPUs (AMD EPYC), summing to 9.7 min.", "r²SCAN single point, 2 runs (spin-polarised): 40 s (16 atoms, 392 k-points) and 96 s (32 atoms, 144 k-points, light settings) on 16 vCPUs (AMD EPYC).", "r²SCAN single point (32 atoms, 196 k-points, spin-polarised): 10 min on 32 vCPUs (AMD EPYC).", "r²SCAN relaxation (16 atoms, 392 k-points, spin-polarised, 5 steps): 2.3 min on 16 vCPUs (AMD EPYC).", "r²SCAN single point with band energies (8 atoms, 800 k-points, bands at 175 k-points, spin-polarised): 23 s on 16 vCPUs (AMD EPYC).", "r²SCAN single point with density of states (8 atoms, 216 k-points, 1,728-point k-mesh for the density of states, spin-polarised): 14 s on 16 vCPUs (AMD EPYC).", "r²SCAN+SOC single point with density of states (8 atoms, 216 k-points, 1,728-point k-mesh for the density of states): 34 s on 16 vCPUs (AMD EPYC).", "Together these used 12 vCPU-hours."]}}